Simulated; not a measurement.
{"title": "A matched pair for the selective deposition of HfO₂: Hf(OtBu)₄, with hexyne as the inhibitor, on Cu(111) and on HfO₂", "precursor": "Hf(OtBu)₄ [tetrakis(tert-butoxo)hafnium]", "inhibitor": "hexyne [3-hexyne]", "co-reactant": "H₂O [water]", "series": ["Selective deposition: each precursor, after hexyne [3-hexyne], on two surfaces. The first is bare Cu(111), and the second is amorphous HfO₂ with 6.7 OH per nm²", "Selective deposition: Hf(OtBu)₄ [tetrakis(tert-butoxo)hafnium], after each inhibitor, on two surfaces. The first is bare Cu(111), and the second is amorphous HfO₂ with 6.7 OH per nm²"], "method": "Plane-wave PAW DFT, on periodic slabs. Learned potentials quenched any glass and proposed the poses and paths, and r²SCAN+rVV10 refined the lowest, so it gives the structures, bond lengths and charges. The other functionals' energies are single points on those structures, with hybrids only where the slab has a gap. A lower pose or path may exist, and only a few sorts of first reaction were searched. On a layer those were up to three sorts at what is left of the surface, and one attack on the inhibitor.", "known_errors": "Such calculations failed our test of whether they predict a measured selectivity. A kinetic rule, which we fixed beforehand, turned their energies into a call of growth on one surface, on the other, or with no selectivity. It was right for 22 of 50 published cases (44%), where always saying “no selectivity” is right for 25. Of the 25 selective cases it got 6 and had 3 backwards, and it called 9 of the other 25 selective. Where all the functionals agreed it was right for 19 of 38. On 24 further cases it got 11, as does that same guess. This tests the slabs, the energies and that rule together, and says nothing of any one energy's accuracy. The simpler comparisons of rates that are given here weren't tested themselves, and neither they nor the methods' agreement should be read as a forecast of whether or where a film grows. Each surface is one small, ideal patch, which is taken to stay as it is. A rate is that of the most reactive site that was found, however scarce, so a face with few such sites can seem as reactive as one with many. Steps, grain boundaries, dirt, later reactions, the precursor's decomposition in the gas and the growth of nuclei are left out, so a ratio of first steps' rates isn't a film's selectivity. This method's transition states missed our check against measurements: r²SCAN+rVV10 put 18 of 19, mostly of small molecules on silicon and metals, lower against the gas than experiments do, and was off by 0.38 eV on average (76% of their mean size, or 3.7 decades in a rate at 250 °C), and rev-vdW-DF2 by 0.30 eV (59%). A second check judged r²SCAN+rVV10's mean errors by pass marks that we fixed beforehand. Its measurements are mostly of small molecules, and its desorptions mostly of weakly bound ones, near 200 K. The 55 free-energy barriers to desorption from metals were 22% off, mostly too high, which passes, but is no better than guessing one value for all (rev-vdW-DF2 was 30% off, mostly too low, and misses). Without Au and Ag r²SCAN+rVV10's error is 32%, which would miss. The 31 on bare oxides and graphite were 18% off, which passes (rev-vdW-DF2 was 29% off, and misses). The 20 prefactors of desorption were 1.5 decades off, mostly too high, which only just passes, but is no better than guessing one value for all. The 16 free-energy barriers to a first reaction on metals were 26% off, mostly too low, which misses (rev-vdW-DF2 was 26% off, mostly too low, and misses). The 14 free-energy barriers to a layer's decomposition on metals were 51% off, mostly too high, which misses, and is no better than guessing one value for all (rev-vdW-DF2 was 50% off, and misses). The worst was four times too high, in a perfect layer that left its fragments no free site, and 3 more layers gave no value. The 10 chances that a precursor reacts at a collision were 4.2 decades off, too high in 8, which misses, and is no better than guessing one value for all (rev-vdW-DF2 was 4.0 decades off, too high in 8, and misses). About half of those references are our estimates from the dose that saturates a face, whereas the calculation is for its best site. The 12 chances that H₂ or CH₄ reacts at a collision with a metal were 1.6 decades off, too high in 12, which passes (rev-vdW-DF2 was 1.0 decades off, too high in 10, and passes). The 43 full layers' densities were 27% off, which misses. On metals the outcome was right for 42 of 43 molecules that react on heating, and 18 of 27 that leave whole, which misses. Another 5 of its slowest cases hadn't ended. No rate was checked for a precursor of Mo, Ru or Hf, on a native oxide, or for any precursor on a layer.", "definitions": "Energies are electronic ones, in eV, with no zero-point term. A binding energy, a top and a reaction energy count from the surface and the molecule apart, and are negative where they lie lower. A reaction's top is its highest saddle, or what stands in for one, and its products may lie higher still. Its barrier is that top above the whole molecule's bound state, as it's given. No barrier was searched between that state and the gas or a path's start, so the desorption barrier is taken as the binding's size. A reaction's values are those of the site where its path was followed, and its product may lie lower at another. A table of the fastest reaction's rates takes each method's own fastest at each temperature. But on a layer each reaction's way in from the gas was followed too, and gives the top where it's the harder step. A layer's loss counts from the intact layer, with any co-reactant apart. It's that of one of the better-held molecules, so a weaker one may go sooner, and the last ones later. A method that has no value for it is given r²SCAN+rVV10's in the fates. Those and the uptakes are a freshly dosed layer's, before any co-reactant. A star marks what is bound to the surface, and ·H a molecule or ligand that has taken up a hydrogen.", "rates": {"about": "Rates are by transition-state theory, from each named method's energies on r²SCAN+rVV10's structures, with a value for each temperature. The spread is the range of the methods' logarithms. rev-vdW-DF2 and optB88-vdW are close kin, so their agreement shows little. Gases are ideal, with their translation, rigid rotation, symmetry number and spin. Calculated vibrations are r²SCAN+rVV10's harmonic ones, of the whole molecule and of the surface's light atoms that it engages. A small imaginary one counts as real, and any under 50 cm⁻¹ is raised to that. Estimated vibrations come from a rule of ours, which turns a gas's rigid motions into soft vibrations and is fitted to calculated ones, so their prefactors are only typical ones. On 919 calculated states, most of them outside that fit, it misses the free energy's thermal part by 12% on average (about 13-fold in a rate at 280 °C), and by far more with bulky ligands, so it's shifted to match a like calculated state where there is one. For a bulky precursor that is bonded or reacting on an insulator's layer, that shift instead comes from fits of ours to how tightly its structure is held, made on about 4,000 calculated states. With each face left out in turn, they miss those states' thermal part by 5% on average (about threefold in a rate at 250 °C). They're less sure in the most crowded states, and at a top that is no saddle. On a conductor's layer the same fits are used, and are less sure, since they were made on insulators. They're corrected there by half of their mean miss on the clean face, for that precursor or else for others. Every site is taken to cover 0.2 nm², to match the calculated one, to ignore its neighbours and to trap each molecule that strikes it while it's empty. Desorption follows from that by detailed balance. “At once” marks a constant over kT/h, about 10¹³ s⁻¹, where this theory fails and no spread is given. A reaction's rate is how fast an unreacted site is converted for good, if that were its only reaction. A product can fall back until its by-product leaves, or until a further step uses it up, which is assumed to take a second. Only the time that a site spends unreacted is counted, so a rate can exceed that step's. A layer's group that leaves as a molecule counts as lost only once it's in the gas. An H atom that splits off an arriving molecule on a metal is assumed not to return. The rate includes the wait for a molecule, so it can't exceed the collisions, and methods that all reach that limit may still differ on the barrier. Tunnelling, other conformers and a weakly bound molecule's free gliding are left out, so the spread isn't the whole error. These are single steps on an ideal face, and not rates of growth.", "celsius": [150, 250, 350], "pressures_Pa": {"precursor": 10, "inhibitor": 100, "co-reactant": 100}}, "surfaces": {"Cu(111)": {"is": "bare Cu(111)", "work_function_eV": {"r²SCAN+rVV10": 4.94}}, "HfO₂": {"is": "amorphous HfO₂ with 6.7 OH per nm²", "note": "This is one patch of 1.2 nm² of one glass, whose sites differ from each other and from other patches'.", "slab's_band_edges_from_the_vacuum_eV": {"r²SCAN+rVV10": {"highest_filled": -5.68, "lowest_empty": -1.39}, "HSE06-D3(BJ)": {"highest_filled": -6.37, "lowest_empty": -1.07}}}}, "precursor_on_the_clean_surfaces": {"Cu(111)": {"cell": "1.48 nm², 108 atoms before the gas, 3×3 k-points and 540 eV", "whole_molecule": {"held_by": "4 bonds between its Hf and the face's Cu and 2 bonds between its O and the face's Cu", "shortest_distances_Å": {"its Hf to the face's Cu": 2.94, "its O to the face's Cu": 2.05}, "its_most_stretched_bond": "Hf–O, by 10%", "bader_charge_of_the_bound_molecule_e": -0.1, "binding_energy_eV": {"r²SCAN+rVV10": -1.62, "rev-vdW-DF2": -0.87, "optB88-vdW": -1.29, "spread": "0.75 eV (46%)"}, "vibrations": "calculated", "desorption": {"log10_prefactor_per_second_at_250_C": 22.0, "log10_rate_constant_per_second": {"r²SCAN+rVV10": [2.8, 6.5, 8.9], "rev-vdW-DF2": [11.7, "at once", "at once"], "optB88-vdW": [6.7, 9.7, 11.6], "spread": [8.9, null, null]}}}, "fastest_reaction_by_r²SCAN+rVV10_at_250_C": {"equation": "Hf(OtBu)₄ → Hf(OtBu)₃* + OtBu*", "doubts": ["Some of these results are doubtful; see the notes after them."], "sort": "scission of its Hf–OtBu bond", "lengths_at_its_top_Å": {"Hf–O, parting": 3.09}, "bader_charge_of_the_gas's_atoms_at_its_end_e": -0.12, "barrier_eV": {"r²SCAN+rVV10": 0.59, "rev-vdW-DF2": 0.52, "optB88-vdW": 0.53, "spread": "0.07 eV (12%)"}, "top_eV": {"r²SCAN+rVV10": -1.03, "rev-vdW-DF2": -0.35, "optB88-vdW": -0.76, "spread": "0.68 eV (66%)"}, "reaction_energy_eV": {"r²SCAN+rVV10": -1.97, "rev-vdW-DF2": -1.26, "optB88-vdW": -1.66, "spread": "0.71 eV (36%)"}, "vibrations": "calculated", "log10_prefactor_per_second_at_250_C": 13.8, "notes_on_the_results": {"doubts": ["By r²SCAN+rVV10 at 250 °C its product mostly falls back, so its rate rests on the assumed further step, and would be higher if that is quicker, as when its parts move apart on the metal or one of them desorbs.", "On its path the molecule comes near its periodic image, so the values include that contact.", "Its reaction energy is that of a lower form of the product, to which no way was calculated."]}}, "log10_rate_of_the_fastest_reaction_per_site_per_second": {"r²SCAN+rVV10": [4.1, 3.0, 0.1], "rev-vdW-DF2": [-1.0, -3.8, -5.7], "optB88-vdW": [3.6, 0.0, -2.5], "spread": [5.1, 6.8, 5.8]}, "other_reactions": [{"equation": "Hf(OtBu)₄ → C₁₆H₃₅HfO₄* + H*, by C–H scission", "doubts": ["Some of these results are doubtful; see the notes after them."], "r²SCAN+rVV10": {"top_eV": -0.35, "reaction_energy_eV": -1.03}, "notes_on_the_results": {"doubts": ["Its reaction energy is that of a lower form of the product, to which no way was calculated."]}}]}, "HfO₂": {"cell": "2.39 nm², 210 atoms before the gas, 1×1 k-points and 540 eV", "whole_molecule": {"held_by": "2 bonds between its Hf and the face's O, 1 bond between its O and the face's Hf and 3 hydrogen bonds between its O and the face's H", "shortest_distances_Å": {"its Hf to the face's O": 2.16, "its O to the face's Hf": 2.27, "its O to the face's H": 1.61}, "its_most_stretched_bond": "Hf–O, by 17%", "bader_charge_of_the_bound_molecule_e": 0.02, "binding_energy_eV": {"r²SCAN+rVV10": -2.5, "rev-vdW-DF2": -1.85, "optB88-vdW": -2.44, "HSE06-D3(BJ)": -2.52, "ωB97M-V": -2.71, "spread": "0.86 eV (34%)"}, "vibrations": "calculated", "desorption": {"log10_prefactor_per_second_at_250_C": 25.4, "log10_rate_constant_per_second": {"r²SCAN+rVV10": [-3.1, 2.4, 6.1], "rev-vdW-DF2": [4.8, 8.7, 11.4], "optB88-vdW": [-2.4, 3.0, 6.5], "HSE06-D3(BJ)": [-3.2, 2.3, 6.0], "ωB97M-V": [-5.5, 0.4, 4.4], "spread": [10.3, 8.3, 7.0]}}}, "fastest_reaction_by_r²SCAN+rVV10_at_250_C": {"equation": "O–H* + Hf(OtBu)₄ → O–Hf(OtBu)₃* + tBuOH", "sort": "exchange of its OtBu with the face's O–H", "lengths_at_its_top_Å": {"O–H, parting": 1.21, "H–O, forming": 1.22, "Hf–O, forming": 2.18}, "barrier_eV": {"r²SCAN+rVV10": 0.43, "rev-vdW-DF2": 0.34, "optB88-vdW": 0.39, "HSE06-D3(BJ)": 0.38, "ωB97M-V": 0.58, "spread": "0.24 eV (56%)"}, "top_eV": {"r²SCAN+rVV10": -2.08, "rev-vdW-DF2": -1.5, "optB88-vdW": -2.05, "HSE06-D3(BJ)": -2.13, "ωB97M-V": -2.12, "spread": "0.63 eV (30%)"}, "reaction_energy_with_the_by_product_in_the_gas_eV": {"r²SCAN+rVV10": -1.41, "rev-vdW-DF2": -1.07, "optB88-vdW": -1.36, "HSE06-D3(BJ)": -1.52, "ωB97M-V": -1.38, "spread": "0.45 eV (32%)"}, "desorption_barrier_of_the_by_product_eV": {"r²SCAN+rVV10": 0.82, "rev-vdW-DF2": 0.6, "optB88-vdW": 0.87, "HSE06-D3(BJ)": 0.81, "ωB97M-V": 0.93, "spread": "0.33 eV (40%)"}, "vibrations": "calculated", "log10_prefactor_per_second_at_250_C": 13.3, "notes_on_the_results": {"doubts": ["A neighbouring proton served, and at the path's end its group hasn't got the reacting group's own in return."]}}, "log10_rate_of_the_fastest_reaction_per_site_per_second": {"r²SCAN+rVV10": [4.1, 4.0, 4.0], "rev-vdW-DF2": [4.1, 4.0, 3.7], "optB88-vdW": [4.1, 4.0, 4.0], "HSE06-D3(BJ)": [4.1, 4.0, 4.0], "ωB97M-V": [4.1, 4.0, 4.0], "spread": [0.0, 0.0, 0.3]}, "other_reactions": [{"equation": "Hf(OtBu)₄ → Hf(OtBu)₃* + OtBu*", "doubts": ["Its top is the highest structure on the lowest way through all that DFT's search calculated, and may be no true saddle.", "Some of these results are doubtful; see the notes after them."], "r²SCAN+rVV10": {"top_eV": -1.57, "reaction_energy_eV": -1.97}, "notes_on_the_results": {"doubts": ["At 250 °C its product mostly falls back.", "Its reaction energy is that of a lower form of the product, to which no way was calculated."]}}]}}, "inhibitor_on_the_clean_surfaces": {"Cu(111)": {"cell": "0.88 nm², 64 atoms before the gas, 4×4 k-points and 510 eV", "whole_molecule": {"held_by": "6 bonds between its C and the face's Cu", "shortest_distances_Å": {"its C to the face's Cu": 2.06}, "its_most_stretched_bond": "C–C, by 14%", "bader_charge_of_the_bound_molecule_e": -0.64, "binding_energy_eV": {"r²SCAN+rVV10": -1.9, "rev-vdW-DF2": -1.41, "optB88-vdW": -1.36, "spread": "0.54 eV (28%)"}, "vibrations": "calculated", "desorption": {"log10_prefactor_per_second_at_250_C": 18.7, "log10_rate_constant_per_second": {"r²SCAN+rVV10": [-3.5, 0.7, 3.6], "rev-vdW-DF2": [2.3, 5.4, 7.5], "optB88-vdW": [3.0, 6.0, 8.0], "spread": [6.5, 5.3, 4.4]}}}, "fastest_reaction_by_r²SCAN+rVV10_at_250_C": {"equation": "hexyne → C₆H₉* + H*, by C–H scission", "doubts": ["Some of these results are doubtful; see the notes after them."], "sort": "scission of one of its C–H bonds", "lengths_at_its_top_Å": {"C–H, parting": 1.68}, "bader_charge_of_the_gas's_atoms_at_its_end_e": -0.85, "barrier_eV": {"r²SCAN+rVV10": 1.2, "rev-vdW-DF2": 1.21, "optB88-vdW": 1.3, "spread": "0.10 eV (8%)"}, "top_eV": {"r²SCAN+rVV10": -0.71, "rev-vdW-DF2": -0.2, "optB88-vdW": -0.06, "spread": "0.65 eV (92%)"}, "reaction_energy_eV": {"r²SCAN+rVV10": -1.31, "rev-vdW-DF2": -0.74, "optB88-vdW": -0.63, "spread": "0.68 eV (52%)"}, "vibrations": "calculated", "log10_prefactor_per_second_at_250_C": 13.7, "notes_on_the_results": {"doubts": ["By r²SCAN+rVV10 at 250 °C its H could return within a second, so its rate holds only if that H is carried off.", "Its reaction energy is that of a lower form of the product, to which no way was calculated."]}}, "log10_rate_of_the_fastest_reaction_per_site_per_second": {"r²SCAN+rVV10": [1.2, 3.6, 5.0], "rev-vdW-DF2": [1.0, 3.1, 2.9], "optB88-vdW": [0.0, 1.9, 1.7], "spread": [1.2, 1.7, 3.3]}}, "HfO₂": {"cell": "1.19 nm², 105 atoms before the gas, 1×1 k-points and 540 eV", "whole_molecule": {"held_by": "no bond or hydrogen bond, going by distances", "shortest_distances_Å": {"its C to the face's Hf": 2.91}, "bader_charge_of_the_bound_molecule_e": 0.02, "binding_energy_eV": {"r²SCAN+rVV10": -0.95, "rev-vdW-DF2": -0.77, "optB88-vdW": -1.01, "HSE06-D3(BJ)": -1.05, "ωB97M-V": -1.04, "spread": "0.28 eV (29%)"}, "vibrations": "calculated", "desorption": {"log10_prefactor_per_second_at_250_C": 17.0, "log10_rate_constant_per_second": {"r²SCAN+rVV10": [6.9, 8.8, 10.1], "rev-vdW-DF2": [9.0, 10.6, 11.6], "optB88-vdW": [6.2, 8.3, 9.6], "HSE06-D3(BJ)": [5.7, 7.9, 9.3], "ωB97M-V": [5.9, 8.0, 9.4], "spread": [3.3, 2.7, 2.3]}}}, "fastest_reaction_by_r²SCAN+rVV10_at_250_C": {"equation": "O–H* + hexyne → O–(hexyne·H)*", "doubts": ["Some of these results are doubtful; see the notes after them."], "sort": "addition of the face's O–H across its C≡C bond", "lengths_at_its_top_Å": {"O–H, parting": 0.99, "O–H, forming": 1.73, "O–C, forming": 2.08}, "bader_charge_of_the_gas's_atoms_at_its_end_e": 0.55, "barrier_eV": {"r²SCAN+rVV10": 1.72, "rev-vdW-DF2": 1.65, "optB88-vdW": 1.7, "HSE06-D3(BJ)": 1.89, "ωB97M-V": 1.97, "spread": "0.32 eV (19%)"}, "top_eV": {"r²SCAN+rVV10": 0.77, "rev-vdW-DF2": 0.88, "optB88-vdW": 0.69, "HSE06-D3(BJ)": 0.84, "ωB97M-V": 0.93, "spread": "0.24 eV (31%)"}, "reaction_energy_eV": {"r²SCAN+rVV10": -1.93, "rev-vdW-DF2": -1.78, "optB88-vdW": -1.92, "HSE06-D3(BJ)": -2.05, "ωB97M-V": -1.83, "spread": "0.27 eV (14%)"}, "vibrations": "calculated", "log10_prefactor_per_second_at_250_C": 10.8, "notes_on_the_results": {"doubts": ["Its top is that of an earlier step, on the one way that DFT traced back from its path's start, and another way might be lower."]}}, "log10_rate_of_the_fastest_reaction_per_site_per_second": {"r²SCAN+rVV10": [-10.8, -8.9, -7.6], "rev-vdW-DF2": [-12.0, -9.9, -8.5], "optB88-vdW": [-9.8, -8.1, -6.9], "HSE06-D3(BJ)": [-11.8, -9.6, -8.2], "ωB97M-V": [-12.8, -10.4, -8.9], "spread": [3.0, 2.3, 2.0]}}}, "inhibitor_layers": {"Cu(111)": {"form": "a layer of C₆H₉ from hexyne, held by C–Cu bonds (hexyne → C₆H₉* + ½ H₂)", "molecules_in_the_cell": 4, "molecules_per_nm2": 2.7, "height_Å": 4.5, "bonds_to_the_face": {"C–Cu": {"for_each_molecule": 7.0, "mean_Å": 2.12}}, "share_of_the_face_hidden_from_above": 0.88, "widest_opening_from_above_Å": 2.2, "widest_opening_with_one_missing_Å": 3.4, "energy_of_adding_the_first_eV": {"r²SCAN+rVV10": -0.95, "rev-vdW-DF2": -0.55, "optB88-vdW": -0.5, "spread": "0.45 eV (47%)"}, "loss_by_H₂O": {"equation": "C₆H₉* + H₂O → hexyne + OH*", "doubts": ["Some of these results are doubtful; see the notes after them."], "top_eV": {"r²SCAN+rVV10": 0.21, "rev-vdW-DF2": 0.33, "optB88-vdW": 0.29, "spread": "0.12 eV (57%)"}, "reaction_energy_with_the_by_product_in_the_gas_eV": {"r²SCAN+rVV10": 0.67, "rev-vdW-DF2": 0.56, "optB88-vdW": 0.51, "spread": "0.16 eV (24%)"}, "vibrations": "calculated", "log10_rate_per_molecule_per_second": {"r²SCAN+rVV10": [-1.1, -0.1, 0.2], "rev-vdW-DF2": [-1.7, -1.1, -0.7], "optB88-vdW": [-1.3, -0.7, -0.4], "spread": [0.6, 1.0, 0.9]}, "notes_on_the_results": {"doubts": ["A stretch of its way has no located saddle, and a higher one may lie there.", "The layer is crowded, in that its weakest molecule gains 0.4 eV less than a lone one in r²SCAN+rVV10. Any one molecule's loss can relieve that, so a fast loss may only thin the layer."]}}}, "HfO₂": {"no_layer": "No layer was built, since by r²SCAN+rVV10 the whole molecule leaves within a second even at 100 °C, and no reaction that was found would leave a lasting product within an hour at 1 kPa and up to 400 °C."}}, "precursor_on_a_full_layer": {"Cu(111)": {"note": "These take the layer as given, though r²SCAN+rVV10 doesn't show it to stay at 150 °C.", "cell": "1.48 nm², with 168 atoms in the slab and its layer, 2×2 k-points and a cutoff of 540 eV", "doubts": ["Some of these results are doubtful; see the notes after them."], "not_searched": ["No attack on the inhibitor was searched, since none of the usual sorts suits it and this precursor."], "whole_molecule": {"held_by": "no bond or hydrogen bond, going by distances", "shortest_distances_Å": {"its O to an inhibitor's H": 2.55}, "height_of_its_Hf_above_the_undisturbed_layer's_highest_heavy_atom_Å": 2.8, "bader_charge_of_the_bound_molecule_e": 0.0, "binding_energy_eV": {"r²SCAN+rVV10": -1.05, "rev-vdW-DF2": -0.9, "optB88-vdW": -1.38, "spread": "0.48 eV (46%)"}, "vibrations": "estimated", "desorption": {"log10_prefactor_per_second_at_250_C": 20.8, "log10_rate_constant_per_second": {"r²SCAN+rVV10": [9.6, 11.8, "at once"], "rev-vdW-DF2": [11.5, "at once", "at once"], "optB88-vdW": [5.7, 8.6, 10.6], "spread": [5.8, null, null]}}}, "fastest_reaction_by_r²SCAN+rVV10_at_250_C": {"equation": "Hf(OtBu)₄ → C₁₆H₃₅HfO₄* + H*, by C–H scission", "doubts": ["Some of these results are doubtful; see the notes after them."], "sort": "scission of one of its C–H bonds", "lengths_at_its_top_Å": {"C–H, parting": 1.89}, "barrier_eV": {"r²SCAN+rVV10": 2.58, "rev-vdW-DF2": 2.68, "optB88-vdW": 2.68, "spread": "0.10 eV (4%)"}, "top_eV": {"r²SCAN+rVV10": 1.53, "rev-vdW-DF2": 1.78, "optB88-vdW": 1.3, "spread": "0.48 eV (31%)"}, "reaction_energy_eV": {"r²SCAN+rVV10": 0.57, "rev-vdW-DF2": 0.89, "optB88-vdW": 0.41, "spread": "0.48 eV (84%)"}, "vibrations": "estimated", "log10_prefactor_per_second_at_250_C": 11.8, "notes_on_the_results": {"doubts": ["By r²SCAN+rVV10 at 250 °C its H could return within a second, so its rate holds only if that H is carried off.", "The search moved inhibitors by up to 1.7 Å across the face, and the energies include that. No barrier to those moves was calculated, so the layer may block more than this shows."]}}, "log10_rate_of_the_fastest_reaction_per_site_per_second": {"r²SCAN+rVV10": [-22.2, -19.0, -16.8], "rev-vdW-DF2": [-25.3, -21.5, -18.8], "optB88-vdW": [-19.5, -16.8, -14.9], "spread": [5.8, 4.7, 3.9]}, "other_reactions": [{"equation": "Hf(OtBu)₄ → Hf(OtBu)₃* + OtBu*", "doubts": ["Its way in between the inhibitors wasn't followed all the way from the gas, and may have a higher point.", "Some of these results are doubtful; see the notes after them."], "r²SCAN+rVV10": {"top_eV": 2.79, "reaction_energy_eV": 2.72}, "notes_on_the_results": {"doubts": ["At 250 °C its product mostly falls back.", "Its saddle wasn't followed down to the reactants and the products."]}}], "notes_on_the_results": {"doubts": ["The search moved inhibitors by up to 2.0 Å across the face, and the energies include that. No barrier to those moves was calculated, so the layer may block more than this shows."]}}}, "precursor_on_a_layer_with_one_molecule_missing": {"Cu(111)": {"note": "These take the layer as given, though r²SCAN+rVV10 doesn't show it to stay at 150 °C.", "cell": "1.48 nm², with 153 atoms in the slab and its layer, 2×2 k-points and a cutoff of 540 eV", "not_searched": ["No attack on the inhibitor was searched, since none of the usual sorts suits it and this precursor."], "whole_molecule": {"held_by": "no bond or hydrogen bond, going by distances", "shortest_distances_Å": {"its H to the face's Cu": 2.77}, "height_of_its_Hf_above_the_undisturbed_layer's_highest_heavy_atom_Å": 2.8, "bader_charge_of_the_bound_molecule_e": -0.02, "binding_energy_eV": {"r²SCAN+rVV10": -1.05, "rev-vdW-DF2": -0.87, "optB88-vdW": -1.37, "spread": "0.50 eV (48%)"}, "vibrations": "estimated", "desorption": {"log10_prefactor_per_second_at_250_C": 20.8, "log10_rate_constant_per_second": {"r²SCAN+rVV10": [9.7, 11.8, "at once"], "rev-vdW-DF2": [11.8, "at once", "at once"], "optB88-vdW": [5.9, 8.7, 10.7], "spread": [5.9, null, null]}}}, "fastest_reaction_by_r²SCAN+rVV10_at_250_C": {"equation": "Hf(OtBu)₄ → C₁₆H₃₅HfO₄* + H*, by C–H scission", "doubts": ["Some of these results are doubtful; see the notes after them."], "sort": "scission of one of its C–H bonds", "lengths_at_its_top_Å": {"C–H, parting": 1.75}, "barrier_eV": {"r²SCAN+rVV10": 1.8, "rev-vdW-DF2": 1.93, "optB88-vdW": 2.04, "spread": "0.24 eV (13%)"}, "top_eV": {"r²SCAN+rVV10": 0.76, "rev-vdW-DF2": 1.06, "optB88-vdW": 0.67, "spread": "0.39 eV (51%)"}, "reaction_energy_eV": {"r²SCAN+rVV10": -0.26, "rev-vdW-DF2": 0.22, "optB88-vdW": -0.18, "spread": "0.48 eV (185%)"}, "vibrations": "estimated", "log10_prefactor_per_second_at_250_C": 12.0, "notes_on_the_results": {"doubts": ["By r²SCAN+rVV10 at 250 °C its H could return within a second, so its rate holds only if that H is carried off.", "The search moved inhibitors by up to 2.4 Å across the face, and the energies include that. No barrier to those moves was calculated, so the layer may block more than this shows."]}}, "log10_rate_of_the_fastest_reaction_per_site_per_second": {"r²SCAN+rVV10": [-12.9, -11.4, -10.4], "rev-vdW-DF2": [-16.5, -14.4, -12.8], "optB88-vdW": [-11.9, -10.6, -9.7], "spread": [4.6, 3.8, 3.1]}, "other_reactions": [{"equation": "Hf(OtBu)₄ → Hf(OtBu)₃* + OtBu*", "doubts": ["Some of these results are doubtful; see the notes after them."], "r²SCAN+rVV10": {"top_eV": 1.33, "reaction_energy_eV": -0.1}, "notes_on_the_results": {"doubts": ["The search moved inhibitors by up to 2.2 Å across the face, and the energies include that. No barrier to those moves was calculated, so the layer may block more than this shows."]}}]}}, "comparison": {"about": "These are calculated steps on ideal slabs, and no forecast of whether or where a film grows, even where the methods agree. A rule that we built on such steps called 22 of 50 published cases of selective deposition rightly (44%), where always saying “no selectivity” gets 25. What follows comes from the same states as the rates above. The precursor's uptake is how often an empty site gains it for at least a second. Where the bound molecule stays that long, every collision is assumed to count, less any that a calculated saddle before that state turns back. Otherwise it's the collisions times the chance of its likeliest reaction that leaves its central atom there. It has a range where a product can fall back or carry that atom off, or where the whole molecule, if it ignored its neighbours, would fill most sites but leaves within a second, as the further step that uses that state up takes a second or no time. Where r²SCAN+rVV10 has a by-product leave within that second, its calculated exit is the further step, and gives no range. By our own criterion the inhibitor stays where a lone molecule takes the layer's form within 100 s at 100 Pa, and then can't return to the gas within a second. A form that loses an H to a metal, or an acidic one to a bare metallic nitride's N or a metal's adsorbed O (whose hop to the metal is assumed), stays instead unless it's over 0.2 eV uphill in free energy, with that H adsorbed or gone as H₂ at 0.1 Pa, and always where we lack the H's energy. The layer is then taken to be complete, unless heat removes one of its molecules, or takes one over the top of a scission on a metal (other than a β hydrogen's), within a second, which may only thin it, and the precursor then has no rate. Nor has it where a form that wouldn't last crosses such a top, or loses one of two fragments other than H, sooner than it returns to the gas. Otherwise, where no form stays the surface is taken to be clean, though a few molecules may still break there, and where only another form does, whose layer wasn't calculated, the precursor has no rate. A layer is full by our own cut-off on what a further molecule gains, and a missing molecule's site is as it was before the inhibitor came. Further bonds, cross-links and reactions of a molecule's leftover ligands are left out, and only a few sorts of loss were searched. A form that has given off a by-product is assumed not to return, though on a hydroxylated oxide it might, by taking a neighbouring OH's proton.", "the_inhibitor's_fate": {"Cu(111)": {"note": "These leave out its decomposition, which has no calculated rate.", "r²SCAN+rVV10": ["stays in another form", "stays unless it decomposes", "stays unless it decomposes"], "rev-vdW-DF2": ["stays but may not fill its layer", "stays but may not fill its layer", "stays only if its by-product can't return"], "optB88-vdW": ["stays but may not fill its layer", "stays only if its by-product can't return", "stays only if its by-product can't return"]}, "HfO₂": {"r²SCAN+rVV10": ["reacts too slowly to stay", "reacts too slowly to stay", "reacts too slowly to stay"], "rev-vdW-DF2": ["reacts too slowly to stay", "reacts too slowly to stay", "reacts too slowly to stay"], "optB88-vdW": ["reacts too slowly to stay", "reacts too slowly to stay", "reacts too slowly to stay"], "HSE06-D3(BJ)": ["reacts too slowly to stay", "reacts too slowly to stay", "reacts too slowly to stay"], "ωB97M-V": ["reacts too slowly to stay", "reacts too slowly to stay", "reacts too slowly to stay"]}}, "log10_of_the_precursor's_uptake_on_Cu(111)_over_that_on_HfO₂": {"without the inhibitor": {"r²SCAN+rVV10": [0.0, -1.0, "-3.9 to -0.2"], "rev-vdW-DF2": [-5.1, "-7.8 to -4.9", "-9.4 to -5.1"], "optB88-vdW": [-0.5, "-4.0 to -1.0", "-6.5 to -2.1"], "spread": [5.1, 6.8, 5.5]}}, "at_250_C": {"the inhibitor": "By r²SCAN+rVV10, on Cu(111) the inhibitor stays unless it decomposes, and on HfO₂ it reacts too slowly to stay. On Cu(111) the layer's form lasts only if the H that it loses is carried off. On Cu(111) H₂O removes a better-held molecule of the layer in very roughly 10^0 s (C₆H₉* + H₂O → hexyne + OH*, +0.7 eV), which may only thin it, as it's crowded. What that leaves can differ from the calculated gap. On Cu(111) no rate is given for the layer's loss by heat.", "without the inhibitor": "By r²SCAN+rVV10, on Cu(111) the precursor is taken up by reacting (Hf(OtBu)₄ → Hf(OtBu)₃* + OtBu*), at about 10^3 s⁻¹. On HfO₂ the precursor is taken up by reacting (O–H* + Hf(OtBu)₄ → O–Hf(OtBu)₃* + tBuOH), at about 10^4 s⁻¹. Its calculated uptake is at least tenfold faster on HfO₂ by all 3 methods. It's over 1 s⁻¹ on both by r²SCAN+rVV10 and optB88-vdW."}}, "run_times": {"about": "Measured hours of all the calculations that this pair draws on, most of which other records share. A card is a GPU.", "programs": ["dft", "dft", "PET-MAD-S 1.6.0", "dft-python", "simple-dftd3 1.7"], "r²SCAN+rVV10": {"core_hours": 4055.87}, "rev-vdW-DF2": {"core_hours": 261.23}, "optB88-vdW": {"core_hours": 262.44}, "HSE06-D3(BJ)": {"core_hours": 4.66, "card_hours": 0.2}, "ωB97M-V": {"core_hours": 13.13, "card_hours": 0.63}, "searches, and other runs": {"core_hours": 955.53, "card_hours": 0.27}}}